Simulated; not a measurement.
{"formula": "Ba3Au4Zn2", "space_group": "C2/m", "property": "electric field gradients and quadrupole couplings", "method": {"name": "r²SCAN", "program": "dft", "known_error": "These runs use's own PAW data, which differ from the ground state's."}, "notes": ["The gradients are for atoms at rest. Vzz is the tensor's principal value of largest size. A coupling is the size of eQVzz/h, for the isotope's tabulated quadrupole moment Q (Stone, IAEA, INDC(NDS)-0833, 2021). A site's number counts its element's sites in the structure's order.", "Spin–orbit coupling is left out, which can move the gradients at and beside Au. In our tests it moved some heavy elements' by next to nothing, and Bi's in Bi₂Se₃ by over half."], "caution": "Some of these results are doubtful; see the notes after them.", "structure": {"cell": {"a": 12.097, "b": 4.646, "c": 9.305, "beta": 105.1}, "sites": [["Ba", "2a", 0, 0, 0], ["Ba", "4i", 0.3375, 0, 0.3277], ["Au", "4i", 0.0641, 0, 0.3854], ["Au", "4i", 0.2866, 0, 0.9322], ["Zn", "4i", 0.385, 0, 0.7135]], "relaxed_in": "r²SCAN", "starting_structure": "a calculated one from the Alexandria database"}, "values": {"sites": {"Ba1": {"Vzz_1e21_V_per_m2": -4.41, "asymmetry": 0.04, "isotope": "137Ba", "quadrupole_coupling_size_MHz": 25.2, "highest_NQR_line_MHz": 12.6}, "Ba2": {"Vzz_1e21_V_per_m2": -3.43, "asymmetry": 0.01, "isotope": "137Ba", "quadrupole_coupling_size_MHz": 19.6, "highest_NQR_line_MHz": 9.78}, "Au1": {"Vzz_1e21_V_per_m2": 24.7, "asymmetry": 0.28, "Vzz_axis": "at 89° to its shortest bond (to Zn)", "isotope": "197Au", "quadrupole_coupling_size_MHz": 326, "highest_NQR_line_MHz": 165}, "Au2": {"Vzz_1e21_V_per_m2": 25.3, "asymmetry": 0.57, "Vzz_axis": "at 87° to its shortest bond (to Zn)", "isotope": "197Au", "quadrupole_coupling_size_MHz": 335, "highest_NQR_line_MHz": 177}, "Zn": {"Vzz_1e21_V_per_m2": 8.01, "asymmetry": 0.08, "isotope": "67Zn", "quadrupole_coupling_size_MHz": 23.6, "highest_NQR_line_MHz": 7.08}}}, "ground_state": {"method": "r²SCAN", "program": "dft", "energy_above_hull_meV_per_atom": 0, "magnetic_order": "none"}, "notes_on_the_results": {"notes": ["By Löwdin's projections in the DFT code, Au1's d orbitals hold 9.75 electrons, and dxy + dx²−y² − (dxz + dyz)/2 − dz² is −0.01, with z along the axis of Vzz; Au2's d orbitals hold 9.74 electrons, and dxy + dx²−y² − (dxz + dyz)/2 − dz² is 0.00, with z along the axis of Vzz. These counts move charge from anions to cations, so they compare only between sites with like neighbours, and to about 0.03 electron. A positive imbalance makes Vzz more positive, but uneven p orbitals, which aren't counted, often outweigh it.", "The gradient at Au1 and Au2 is less sure than the known error says. Those of linear gold(I) were 11 to 38% too small, and those of square-planar gold(III) up to 1.9 mm/s off, most of all where the measured one is near zero.", "At Ba1, Ba2 and Zn, a coarser mesh of k-points may change the gradient by up to a quarter, or by 0.04 × 10²¹ V/m² where it is small."]}, "run_times": {"this_property": ["r²SCAN single point with electric field gradients (9 atoms, 1,600 k-points): 36 s on 16 vCPUs (Intel Xeon).", "r²SCAN single point with electric field gradients on a coarser k-mesh as a check (9 atoms, 768 k-points): 59 s on 4 vCPUs (Intel Xeon).", "r²SCAN single point (9 atoms, 432 k-points): 25 s on 16 vCPUs (AMD EPYC).", "Together these used 20 vCPU-minutes."]}}